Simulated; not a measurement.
{"formula": "Ag2InF5", "space_group": "Pnma", "property": "effective masses", "method": {"name": "r²SCAN without spin–orbit coupling or phonons, as the bare bands' conductivity masses, averaged over each edge's carriers at 300 K", "program": "The DFT code and BoltzTraP2 26.3.1"}, "notes": ["A carrier's mass is the harmonic mean over directions.", "The distance to the next band is the least at one k-point, among the states within 0.1 eV of the edge.", "Spin–orbit coupling on its heavy atoms can change the masses markedly.", "Values are capped at 50 mₑ. A heavier mass is only rough, and the interpolation's noise can make it far too light.", "The remaining notes are on the crystal's structure and ground state.", "r²SCAN puts Cu's and Ag's filled d levels too high, so such a compound's gap is typically 1 to 2 eV too narrow, and can close."], "caution": "Some of these results are doubtful; see the notes after them.", "structure": {"cell": {"a": 10.078, "b": 6.843, "c": 6.192}, "sites": [["Ag", "8d", 0.1711, 0.006, 0.0437], ["In", "4c", 0.0043, 0.25, 0.5698], ["F", "4c", 0.0152, 0.25, 0.9131], ["F", "4c", 0.1736, 0.25, 0.3782], ["F", "4c", 0.3034, 0.25, 0.8304], ["F", "8d", 0.0764, 0.5403, 0.6564]], "relaxed_in": "r²SCAN", "starting_structure": "a calculated one from the Alexandria database"}, "values": {"electron_mass_mₑ": 0.42, "electron_masses_by_direction_mₑ": {"along b": 0.42, "along a": 0.42, "along c": 0.44}, "electron_density_of_states_mass_mₑ": 0.42, "effective_density_of_conduction_states_at_300_K_per_cm3": 6.8e+18, "conduction_bottom_at": "Γ", "distance_to_the_next_conduction_band_eV": 1.77, "hole_mass_mₑ": 8.4, "hole_masses_by_direction_mₑ": {"along b": 3.2, "along a": 29, "along c": "over 50"}, "hole_density_of_states_mass_mₑ": 15, "effective_density_of_valence_states_at_300_K_per_cm3": 1.4e+21, "valence_top_at": "Γ", "distance_to_the_next_valence_band_eV": 0.0}, "ground_state": {"method": "r²SCAN", "program": "dft", "energy_above_hull_meV_per_atom": 0, "magnetic_order": "none"}, "notes_on_the_results": {"notes": ["Holes, whose edge lies at Γ: 3.22 mₑ along b, 29.1 along a and 72 along c, with a harmonic mean of 8.36. Their density-of-states mass, with all bands and valleys, is 14.9 mₑ. At the edge's own wavevector, the next band lies 0.01 eV lower. Among the states within 0.1 eV of the edge, that vertical distance falls to zero.", "The gap of these bands, 1.35 eV, is well under HSE06's with spin–orbit coupling, 2.70, so their edges may be other states than the real ones, or have other shapes."], "on_the_method": {"known_error": "We have no test on bands as narrow as its holes', whose masses depend strongly on the functional, and whose real carriers often hop as small polarons."}}, "run_times": {"this_property": ["r²SCAN single point with band energies, 6 runs (32 atoms, 24 k-points): from 19 s (bands at 29 k-points) to 2.0 min (bands at 320 k-points) on 16 vCPUs (Intel Xeon), summing to 6.7 min.", "r²SCAN single point with band energies (32 atoms, 24 k-points, bands at 1 k-point): 35 s on 4 vCPUs (Intel Xeon).", "BoltzTraP2, band interpolation and Boltzmann transport (32 atoms, 17 bands, 385 irreducible k-points): 14 s on 4 vCPUs (AMD EPYC).", "Together these used 1.8 vCPU-hours."]}}